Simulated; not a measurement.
{"step": "CH2C(O)CC(C)O* → CHC(O)CC(C)O* + H*", "face": "Mo(321)", "about": "Part of a network of reactions for the thermal atomic layer deposition of Mo on itself. The slab was cut from the crystal at rev-vdW-DF2's lattice (a = 3.149 Å), and is 8.2 Å thick, with its lowest 45% of atoms held. It has narrow (110) terraces, between close-packed steps. In rev-vdW-DF2's tests of this slab with Cl, CO and an adatom, a finer k-mesh than the energies' moved an energy of adsorption by up to 0.02 eV (0.9%), a wider cell (where the site was the same) by 0.010 eV (0.5%), and more held layers by 0.007 eV (0.4%), where the percentages are of those energies' mean size.", "method": "Plane-wave PAW DFT in our DFT code. rev-vdW-DF2 made the structures and vibrations, from starts that learned potentials proposed, and r²SCAN+rVV10, optB88-vdW and RPBE are single points on those structures. optB88-vdW is close kin to rev-vdW-DF2, so their agreement shows little, and RPBE has no dispersion, so it binds large fragments too weakly. A star marks what is adsorbed. Each fragment is alone in its cell on a clean face, where a film that grows is crowded and rough. Energies are electronic, with no zero-point energy unless they say so. The slab is Mo66, with its lowest 30 atoms held, in a cell of 1.11 nm² by 25 Å, with a dipole correction. Its k-mesh is 2×2 shifted for structures and 3×3 for energies, which are extrapolated from a Gaussian smearing of 0.2 eV. Each energy had a search for lower electronic states. rev-vdW-DF2's also tested for a magnet, and the other methods have spin only where it found one. Wavenumbers are with the slab held still, so by the reduced mass the stretch of a bond to one of its atoms is too low, by up to about half where that atom is much the lighter. Reactants and products are each at their lowest found, and apart, from runs that aren't among those timed here. Atoms count as bonded within 1.22 times the sum of their covalent radii plus 0.1 Å, and hollows of different stacking aren't told apart.", "search": "The learned potential PET-MAD began 18 scans and 40 guesses with the bonds half made, and refined the lowest, which it also tried at 24 other places. Another learned potential climbed from 32 copies of the lowest tops. DFT tried 1 of the lowest paths, and a lower one may exist. Moves between sites and conformers are taken to be faster than the step. One calculator jumped between all these structures, which is the likely cause of any warning on its trajectory's energy.", "known_errors": ["Against 15 barriers of small molecules on Ru, Rh, Ir and NiAl, derived from measurements (three are those of functionals that match molecular beams, one of them RPBE), the mean absolute error was 0.41 eV (46% of the mean size) in rev-vdW-DF2, 0.50 (55%) in r²SCAN+rVV10, 0.35 (39%) in optB88-vdW and 0.16 (18%) in RPBE. On average rev-vdW-DF2 put the 7 from the gas 0.56 eV (77%) too low, the 5 splittings on the surface 0.29 eV (31%) too low and the 3 recombinations 0.28 eV (22%) too high. In rev-vdW-DF2, 29 differences between them of over 0.2 eV (0.87 on average) were 58% off, and 86% had the right sign. So rev-vdW-DF2 missed our pass mark (0.2 eV and 25%, with differences under 50% off and 85% right in sign). RPBE met it. Trends between faces are barely tested. No measured case had a halogen, a precursor or a large ligand, or was on Mo or a silicide.", "A random 162 steps were searched again on PET-MAD alone, about three times as hard and from another seed. In rev-vdW-DF2 its top was over 0.1 eV lower (about 14% of a typical barrier) in 24, and that much higher in 11. Only 10 of the lower ones were converged saddles that lead to the products, and those were at most 0.5 eV lower.", "As a test of the program alone, VASP made r²SCAN+rVV10 single points on the same structures for 1099 steps of smaller fragments without spin. Its barriers differed from our DFT code's by a mean 0.004 eV (0.6% of their mean size), and by at most 0.03."], "outcome": "The top is a saddle that was converged on DFT's forces, with a negative curvature along its mode. DFT relaxations from its two sides gave the structures before and after it. Those could stop at 0.05 eV/Å, so either may be a shelf and no true minimum.", "top_above_the_reactants_eV": {"rev-vdW-DF2": 0.39, "r²SCAN+rVV10": 0.4, "optB88-vdW": 0.44, "RPBE": 0.4, "range": "0.05 eV, 12% of their mean size (0.05 eV without RPBE)"}, "reaction_energy_eV": {"rev-vdW-DF2": -0.58, "r²SCAN+rVV10": -0.66, "optB88-vdW": -0.6, "RPBE": -0.62, "range": "0.08 eV, 13% of their mean size (0.08 eV without RPBE)", "signs": "agree"}, "rates": {"about": "By transition-state theory, at kT/h over the highest in free energy of the top and the two sides, with no tunnelling, diffusion or count of equivalent paths. Where two fragments meet, a constant is per site, and is to be multiplied by both coverages. The adsorbate's atoms vibrate harmonically on a rigid slab, with imaginary modes and those under 50 cm⁻¹ raised to that, which understates the entropy of what is loosely bound.", "°C": [200, 300, 400], "forward": {"rev-vdW-DF2_zero_point_change_to_the_top_eV": -0.13, "rev-vdW-DF2_prefactor_over_the_top_at_300_°C_per_s": "8.3e+12", "log10_rate_constant_per_s": {"rev-vdW-DF2": [10.1, 10.7, 11.1], "r²SCAN+rVV10": [10.0, 10.6, 11.0], "optB88-vdW": [9.6, 10.2, 10.7], "RPBE": [10.0, 10.5, 10.9], "range": [0.5, 0.5, 0.4], "range_without_RPBE": [0.5, 0.5, 0.4]}}, "backward": {"rev-vdW-DF2_zero_point_change_to_the_top_eV": -0.03, "rev-vdW-DF2_prefactor_over_the_top_at_300_°C_per_s": "8.0e+12", "log10_rate_constant_per_s": {"rev-vdW-DF2": [2.8, 4.6, 5.9], "r²SCAN+rVV10": [1.9, 3.9, 5.3], "optB88-vdW": [2.1, 4.0, 5.4], "RPBE": [2.3, 4.2, 5.5], "range": [0.9, 0.7, 0.6], "range_without_RPBE": [0.9, 0.7, 0.6]}}}, "in_rev-vdW-DF2": {"apart": {"CH2C(O)CC(C)O*": "C to 4 Mo; C to 3 Mo; O to 2 Mo (×2); C to 2 Mo (×2); C to 1 Mo; H to 1 Mo", "CHC(O)CC(C)O*": "C to 4 Mo; C to 3 Mo; O to 2 Mo (×2); C to 2 Mo (×3)", "H*": "H to 2 Mo"}, "along_the_path": {"before": {"eV_against_the_top_on_the_structures_mesh": -0.4, "parting_C6–H7_Å": 1.15, "bonded": "C to 4 Mo; C to 3 Mo; O to 2 Mo (×2); C to 2 Mo (×3); H to 1 Mo"}, "top": {"eV_against_the_top_on_the_structures_mesh": 0.0, "parting_C6–H7_Å": 1.54, "bonded": "C to 4 Mo; C to 3 Mo; O to 2 Mo (×2); C to 2 Mo (×3); H to 1 Mo"}, "after": {"eV_against_the_top_on_the_structures_mesh": -0.7, "parting_C6–H7_Å": 2.63, "bonded": "C to 4 Mo; C to 3 Mo; O to 2 Mo (×2); C to 2 Mo (×3); H to 3 Mo"}}, "at_the_top": {"bonds_to_the_slab_Å": {"C1–Mo(s)": [2.12, 2.16, 2.21, 2.36], "C2–Mo(s)": [2.33, 2.56, 2.6], "O3–Mo(s)": [2.14, 2.14], "C4–Mo(s)": [2.18, 2.34], "C5–Mo(s)": [2.43, 2.68], "C6–Mo(s)": [2.16, 2.41], "H7–Mo(s)": [1.83], "O9–Mo(s)": [2.16, 2.18]}, "own_bonds_Å": {"C1–C2": 1.44, "C2–O3": 1.4, "C2–C4": 1.44, "C4–C5": 1.48, "C5–C6": 1.42, "C6–H8": 1.1, "C5–O9": 1.39}, "bader_charge_e": -3.18, "bader_charges_e": {"C1": -0.87, "C2": 0.35, "O3": -1.05, "C4": -0.42, "C5": 0.36, "C6": -0.41, "H7": -0.13, "H8": 0.05, "O9": -1.07}, "work_function_eV": {"clean": 4.45, "with_it": 4.63}, "d_band_centre_of_the_bonded_atoms_when_clean_eV": -0.2, "largest_move_of_a_slab_atom_Å": 0.19, "wavenumbers_cm-1": "1066i 224 246 299 329 352 368 397 413 423 448 494 539 581 619 631 722 799 822 898 1022 1125 1166 1254 1312 1540 2948", "structure_Å": "C1 0.00 0.00 0.14; C2 -1.15 0.48 0.86; O3 -1.94 -0.49 1.50; C4 -1.62 1.81 0.60; C5 -2.97 2.27 0.97; C6 -3.31 3.63 0.76; H7 -1.87 4.17 0.87; H8 -4.18 4.00 1.33; O9 -3.92 1.42 1.52; Mo(s) -1.38 0.69 -1.44; Mo(s) 0.65 -1.27 -1.47; Mo(s) 1.54 1.20 -0.67; Mo(s) -1.34 -1.95 0.06; Mo(s) -3.55 -0.21 0.12; Mo(s) -0.46 3.17 -0.65; Mo(s) -3.42 2.57 -1.40; Mo(s) -2.45 5.03 -0.64; Mo(s) -5.52 1.71 0.10"}}, "run_times": ["a search for a fragment's poses with the learned potential PET-MAD (75 atoms): 1,038 s on 16 vCPUs (Intel Xeon).", "a search for a step's saddles with the learned potential PET-MAD (75 atoms): 666 s on 16 vCPUs (AMD EPYC).", "rev-vdW-DF2 search for a saddle and its ends in our DFT code, with the learned potential PET-MAD choosing the steps (75 atoms): 749 s on 16 vCPUs (Intel Xeon).", "rev-vdW-DF2 relaxation of a slab in our DFT code (66 atoms): 29 s on 16 vCPUs (AMD EPYC).", "rev-vdW-DF2 single point on a slab in our DFT code, with a search for lower electronic states, 3 runs (66 to 75 atoms): 16 to 397 s each on 16 vCPUs (AMD EPYC, Intel Xeon).", "r²SCAN+rVV10 single point on a slab in our DFT code, with a search for lower electronic states, 2 runs (66 to 75 atoms): 117 to 300 s each on 16 vCPUs (AMD EPYC, Intel Xeon).", "optB88-vdW single point on a slab in our DFT code, with a search for lower electronic states, 2 runs (66 to 75 atoms): 36 to 70 s each on 16 vCPUs (AMD EPYC).", "RPBE single point on a slab in our DFT code, with a search for lower electronic states, 2 runs (66 to 75 atoms): 34 to 70 s each on 16 vCPUs (AMD EPYC).", "searches for saddles and their ends with a learned potential, and not DFT (75 atoms): 21 s on one shared H100.", "rev-vdW-DF2 force constants of an adsorbate by finite differences in our DFT code, 2 runs (75 atoms): 981 to 1,255 s each on 16 vCPUs (Intel Xeon)."]}